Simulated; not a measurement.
{"formula": "NbPtGe", "space_group": "Pnma", "property": "plasma frequency and Fermi velocity", "method": {"name": "r²SCAN", "program": "The DFT code and BoltzTraP2 26.3.1", "known_error": "In our tests on 28 metals, its plasma frequencies missed the measured ones by 13% in the median and were mostly too high, most of all in the magnets Fe and FeSn, at 1.7 and 2.6 times the measured."}, "notes": ["BoltzTraP2 interpolated the bands from 1232 irreducible k-points. The sums over the Fermi surface are at 300 K, without spin–orbit coupling. The plasma frequency is Drude's, unscreened. All electrons are taken to have one mean free path λ, which isn't calculated. Correlations that make electrons heavier are left out."], "values": {"plasma_frequency_eV": 2.7, "rms_fermi_velocity_1e5_m_per_s": 2.85, "resistivity_times_mean_free_path_1e-16_ohm_m2": 20.8, "lowest_plasma_frequency_eV": 2.57, "highest_plasma_frequency_eV": 2.82, "resistivity_times_mean_free_path_along_best_axis_1e-16_ohm_m2": 18.5, "resistivity_times_mean_free_path_along_worst_axis_1e-16_ohm_m2": 23.5}, "structure": {"cell": {"a": 6.523, "b": 3.905, "c": 7.554}, "sites": [["Nb", "4c", 0.0271, 0.25, 0.1641], ["Pt", "4c", 0.1543, 0.25, 0.5657], ["Ge", "4c", 0.268, 0.25, 0.8735]], "relaxed_in": "r²SCAN", "starting_structure": "a calculated one from the Materials Project"}, "ground_state": {"method": "r²SCAN", "program": "dft", "energy_above_hull_meV_per_atom": 0, "magnetic_order": "none"}, "notes_on_the_results": {"notes": ["The plasma frequency is 2.82 eV along c, 2.70 along a and 2.57 along b, with a root mean square of 2.70.", "The resistivity times λ is 18.5 × 10⁻¹⁶ Ω m² along c, 21.0 along a and 23.5 along b, with a harmonic mean of 20.8."]}, "run_times": {"this_property": ["r²SCAN single point with band energies, 7 runs (12 atoms, 240 k-points): from 12 s (bands at 184 k-points) to 37 s (bands at 1,232 k-points) on 16 vCPUs (AMD EPYC), summing to 2.2 min.", "BoltzTraP2, band interpolation and Boltzmann transport, 4 runs (12 atoms, 5 bands): from 3 s (78 irreducible k-points) to 8 s (1,232 irreducible k-points) on 4 vCPUs (AMD EPYC), summing to 17 s.", "Together these used 37 vCPU-minutes."]}}